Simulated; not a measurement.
{"formula": "LaPdCd", "space_group": "P-62m", "property": "optical response and colour of a metal", "method": {"name": "r²SCAN", "program": "dft", "known_error": "In our tests on 21 metals, its reflectance near 633 nm missed the measured one by 4 percentage points in the median, but by 19 to 28 in copper, TiN and AuAl₂, and in an earlier test by 38 in VN."}, "notes": ["The spectrum is that of independent particles, without local fields or spin–orbit coupling. The free electrons' damping isn't calculated, but taken as 0.1 eV. The transitions between bands are smeared by 0.1 eV, and their lifetimes, which would smooth peaks and dips, are left out.", "A reflectance is a flat surface's at normal incidence, and the colour is that of its mirror reflection in daylight. They and ε are means over polarisations. The film is free-standing and has that mean ε, and the sunlight is AM1.5G. The sphere is far smaller than the wavelength, and a value for a range is a mean over photon energy. The dip is the lowest clear local minimum from 390 to 750 nm, and its place is only rough.", "r²SCAN misplaces the f levels of La, so the transitions from or to them are unreliable.", "The lowest plasmon is taken as the first energy at which ε₁ rises through zero with an ε₂ under 2, or under 5 if that zero is sharp. The strongest peak of energy loss can lie far higher. Over 8 eV ε₁ often grazes zero, so the plasmon can be many eV wide, and another zero could have counted. Its energy hasn't been tested against measurement."], "values": {"unscreened_plasma_energy_of_free_electrons_eV": 3.35, "least_unscreened_plasma_energy_over_polarisations_eV": 2.94, "polarisation_of_plasmon_and_onset": "along c", "lowest_plasmon_eV": 10.43, "interband_onset_eV": null, "reflectance_percent": {"450 nm": 41, "550 nm": 55, "633 nm": 62, "650 nm": 62}, "permittivity_at_633_nm": {"ε1": -7.7, "ε2": 15}, "dip_in_reflectance": {"wavelength_nm": 460, "reflectance_percent": 40}, "interband_ε2": {"0.5 eV": 94, "0.75 eV": 49, "1 eV": 29, "1.25 eV": 19, "1.5 eV": 19, "2 eV": 14, "3 eV": 11, "5 eV": 7.9}, "plasmonic_quality_−ε1/ε2_at_633_nm": 0.51, "colour_CIELAB": {"L*": 78, "a*": 3, "b*": 14, "C*": 14}, "sunlight_absorbed_by_an_opaque_piece_percent": 40, "daylight_through_a_10_nm_film_percent": 37, "width_of_hyperbolic_range_eV": 0.0, "absorption_of_a_small_sphere_in_water_um2_per_um3": {"400 to 700 nm": 22, "700 to 1350 nm": 6.3}, "mean_interband_ε2_from_800_to_2500_nm": 36}, "structure": {"cell": {"a": 7.756, "c": 4.131}, "sites": [["La", "3f", 0.4096, 0, 0], ["Pd", "1a", 0, 0, 0], ["Pd", "2d", "1/3", "2/3", 0.5], ["Cd", "3g", 0.7547, 0, 0.5]], "relaxed_in": "r²SCAN", "starting_structure": "a calculated one from the Materials Project"}, "ground_state": {"method": "r²SCAN", "program": "dft", "energy_above_hull_meV_per_atom": 0, "magnetic_order": "none"}, "notes_on_the_results": {"notes": ["The free electrons' plasma energy is 3.35 eV (2.9 across c and 4.1 along c). The plasmon is given for light polarised along c, where the crystal conducts best. That polarisation's ε₁ first rises through zero at 2.36 eV, but with an ε₂ of 8.6 that is too damped to count as a plasmon. The lowest zero that is sharp, or has little loss, is the plasmon at 10.43 eV.", "Up to 8 eV, the mean ε₂ of the transitions between bands has local peaks of 11 at 3.2 eV and 7.9 at 5.0 eV. For light polarised along c, the ε₂ of the transitions between bands is already over 1 at 0.3 eV, the lowest energy that is looked at, so no onset is given. A clear window, in which it stays under 1 just above the plasmon, is looked for only where the plasmon lies under 5 eV.", "The absorption of a small sphere of it in water has no strong, clear peak between 0.5 and 5 eV, but rises to 63 μm² per μm³ by 5 eV. The sphere's plasmon needs ε₁ near −3.5 and a small ε₂.", "From 2.36 eV to 2.64 eV, ε₁ is negative for one polarisation and positive for another, and that is the widest of several such stretches. But to count as hyperbolic it has to be larger in size than ε₂ in both, and no such range is 0.05 eV wide. Within that stretch it comes nearest at 2.44 eV, where ε is −3.2 + 8.0i across c and 1.2 + 9.8i along c."]}, "run_times": {"this_property": ["r²SCAN single point with independent-particle optics (9 atoms, 396 k-points, 112 empty bands): 27 min on 16 vCPUs (AMD EPYC)."]}}